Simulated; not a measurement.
{"formula": "AgScO2", "space_group": "R-3m", "property": "orbital make-up of the electronic states", "method": {"name": "r²SCAN, with Löwdin's projections of the states", "program": "our DFT code", "known_error": "In our tests on 61 crystals, our DFT code and VASP agreed within 0.05 eV on a centre and 1 point on a share nine times in ten, but another choice of orbitals often changes a share by 10 to 60% of itself, and typically moves a centre by 0.1 eV, or by 0.3 for an early metal's d and 0.7 for a metal's p."}, "notes": ["Our DFT code projects the states on free atoms' orbitals, made orthogonal by Löwdin's method, and our own script averages over energy, so counts and shares are approximate.", "A shell's centre is the mean energy of the middle 80% of its filled states, over all its element's atoms, and its marks are the means around their 10% and 90% points. Its count includes its share of the bonds, so a formally empty shell has one too.", "What a shell has below the lowest energy that is counted, as in the 2s bands of N, O and F, is left out, so its count can be short.", "Energies are from the valence-band top, and states are counted down to −12 eV. A shell may have gaps between its marks, so its centre is a mean and needn't be a level. Weight in a distant band can pull a mark far out, and the centre too.", "The shares of the highest filled and the lowest empty state are means over any states that are degenerate with them. Those within 0.3 eV can differ, since a flatter band nearby can outweigh that state.", "The d shell of Sc is wide enough to take in part of the neighbours' states, so its weight in the filled states can be too high.", "The remaining notes are on the crystal's structure and ground state.", "r²SCAN puts Cu's and Ag's filled d levels too high, so such a compound's gap is typically 0.8 to 1.5 eV too narrow, and can close."], "caution": "Some of these results are doubtful; see the notes after them.", "structure": {"cell": {"a": 3.204, "c": 18.604}, "sites": [["Ag", "3a", 0, 0, 0], ["Sc", "3b", 0, 0, 0.5], ["O", "6c", 0, 0, 0.1116]], "relaxed_in": "r²SCAN", "starting_structure": "a calculated one from the Materials Project"}, "values": {"filled_shells": {"Ag 4d": {"electrons_per_atom": 9.7, "centre_eV": -2.85, "lower_mark_eV": -4.4, "upper_mark_eV": -1.1}, "Sc 3d": {"electrons_per_atom": 1.2, "centre_eV": -3.27, "lower_mark_eV": -4.9, "upper_mark_eV": -1.4}, "O 2p": {"electrons_per_atom": 5.0, "centre_eV": -2.92, "lower_mark_eV": -4.8, "upper_mark_eV": -1.1}}, "shares_within_0.3_eV_of_the_valence_band_top_percent": {"Ag 4d": 52, "O 2p": 32, "Sc 3d": 3, "the rest": 12}, "shares_within_0.3_eV_of_the_conduction_band_bottom_percent": {"Ag 4d": 19, "O 2p": 14, "Sc 3d": 8, "the rest": 59}, "shares_of_the_highest_filled_state_percent": {"Ag 4d": 53, "O 2p": 36, "the rest": 11}, "shares_of_the_lowest_empty_state_percent": {"Ag 4d": 21, "O 2p": 10, "Sc 3d": 9, "the rest": 60}}, "ground_state": {"method": "r²SCAN", "program": "our DFT code", "energy_above_hull_meV_per_atom": 0, "magnetic_order": "none"}, "notes_on_the_results": {"notes": ["The rest of the states lies in shells that aren't named, such as most elements' outer s, or in no orbital, as between the atoms. At the conduction-band bottom it is so large that the named shells are a poor description. Most metals' empty p shells aren't projected on, so their neighbours' counts and shares take in part of that weight."]}, "run_times": {"this_property": ["Our DFT code, r²SCAN single point with density of states (4 atoms, 9×9×9 k-mesh, 20×20×20 k-mesh for the density of states): 20 s on 4 vCPUs (Intel Xeon)."]}}